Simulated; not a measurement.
{"formula": "Ni3Sn4", "space_group": "C2/m", "property": "electron–phonon coupling and superconductivity", "method": {"name": "Harmonic phonons and their coupling to the electrons by linear response in PBEsol, with spin–orbit coupling, and then the isotropic Eliashberg equations, with an assumed μ* of 0.13, the conventional value (arXiv:cond-mat/9604124), which we take at the phonons' root mean square energy", "program": "dft", "known_error": "In our tests on 11 heavy superconductors it gave 0.4 to 3.4 times the measured transition temperatures, and typically 0.8 times."}, "notes": ["The mesh of phonons stands for a supercell 12 Å wide. The electrons' smearing of 0.4 eV, with which the phonons were calculated, can hide a weak charge-density wave.", "A transition temperature of zero means that none was found down to 0.1 K.", "It's in PBEsol since the DFT code's linear response in r²SCAN doesn't take spin–orbit coupling.", "The remaining notes are on the crystal's structure and ground state.", "r²SCAN puts grey tin, the reference for Sn, about 0.1 eV per atom too far below white tin, the metal (against the real difference in Mehl et al., arXiv:2010.07168). So a metal's formation energy can be about 0.1 eV too high for each Sn atom, as our fit to measured intermetallics also finds, with a wide scatter. That changes its energy above the hull only where elemental Sn is a competing phase."], "caution": "Some of these results are doubtful; see the notes after them.", "structure": {"cell": {"a": 12.181, "b": 4.06, "c": 5.2, "beta": 105.09}, "sites": [["Ni", "2a", 0, 0, 0], ["Ni", "4i", 0.2154, 0, 0.3362], ["Sn", "4i", 0.1722, 0, 0.8126], ["Sn", "4i", 0.4274, 0, 0.6864]], "relaxed_in": "r²SCAN", "starting_structure": "a measured one from the Crystallography Open Database"}, "values": {"electron_phonon_coupling_lambda": 0.25, "lambda_by_the_element_that_moves": {"Ni": 0.09, "Sn": 0.16}, "three_lowest_branches_share_of_lambda_percent": 21, "most_strongly_coupled_share_of_the_zone_that_gives_half_of_lambda_percent": 46, "superconducting_temperature_K": 0.0, "superconducting_temperature_at_other_mu_star_K": {"0.10": 0, "0.16": 0}, "superconducting_temperature_anisotropic_K": 0.0, "sommerfeld_coefficient_with_phonon_enhancement_mJ_per_K2_per_mol_of_formula_units": 7.9, "states_of_both_spins_at_fermi_level_per_eV_per_atom": 0.38, "plasma_energy_eV": 4.9, "root_mean_square_fermi_speed_1e6_m_per_s": 0.64, "coupling_weighted_logarithmic_mean_phonon_energy_meV": 14, "coupling_weighted_root_mean_square_phonon_energy_meV": 16, "lambda_times_mean_square_phonon_energy_meV2": 67, "phonon_energy_below_which_half_of_lambda_lies_meV": 15, "highest_phonon_energy_meV": 31}, "measured": ["The measured resistivity is 28.5 μΩ cm, at room temperature (quoted by Siewert et al., NIST's database for solder properties, 2002).", "A measured resistivity includes scattering by defects, and in a magnet by spins."], "ground_state": {"method": "r²SCAN", "program": "dft", "energy_above_hull_meV_per_atom": 7, "magnetic_order": "none"}, "notes_on_the_results": {"notes": ["The values aren't for the structure given, but for the one to which it relaxes again in PBEsol without spin–orbit coupling, where its volume is 1.5% smaller.", "With an eighth of the points on the mesh for the Fermi surface, λ comes out 3% higher. The full mesh's density of states is within 3% of the converged one. The phonons' own mesh wasn't refined. The phonons were calculated directly at none of the wavevectors that would double the primitive cell, so an instability there could be missed."]}, "run_times": {"this_property": ["PBEsol single point, 2 runs (7 atoms): 6 s (80 k-points) and 17 s (768 k-points) on 4 vCPUs (AMD EPYC).", "PBEsol relaxation (7 atoms, 315 k-points, 5 steps): 9 s on 16 vCPUs (AMD EPYC).", "PBEsol+SOC DFPT electron–phonon coupling with its ground state, Boltzmann resistivity and Eliashberg equations (7 atoms, 405 k-points, 15-point q-mesh, 7,680-point fine k- and q-mesh): 3.3 h on 60 vCPUs (AMD EPYC).", "Together these used 197 vCPU-hours."]}}